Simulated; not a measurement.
{"step": "Si–H → H in one of that atom's back bonds", "site": "a dangling bond on Si, backed by one Ge, one O and one Si", "place": "0.6 Å into the Si₀.₇₅Ge₀.₂₅ from interface 1, the upper (001) face of Si₀.₇₅Ge₀.₂₅ under SiO₂", "stack": "HfO₂/SiO₂ on Si₀.₇₅Ge₀.₂₅(001)", "series": ["H that leaves one passivated site, to end in a back bond (at H102, a dangling bond on Si, backed by one Ge, one O and one Si) in a stack of HfO₂/SiO₂ on Si₀.₇₅Ge₀.₂₅(001), by the charge", "the step X–H → H in one of that atom's back bonds (X is the site's own atom), at the dangling bonds in a stack of HfO₂/SiO₂ on Si₀.₇₅Ge₀.₂₅(001)", "X–H → H in one of that atom's back bonds (X is the site's own atom), at the dangling bond that H102 leaves in a stack of HfO₂/SiO₂ on Si(001), and in stacks of the same bonding, by the channel's share of Ge"], "model": "The clean cell has 289 atoms and is 10.9 × 10.9 Å in the plane. It repeats 16 Å of Si₀.₇₅Ge₀.₂₅, 6 Å of amorphous SiO₂, 10 Å of amorphous HfO₂ and 6 Å of amorphous SiO₂, with no vacuum. The cell is a periodic stack of 16 Å of Si₀.₇₅Ge₀.₂₅(001), at Si's r²SCAN lattice in the plane, and 10 Å of amorphous HfO₂, of about 9.5 g/cm³, with 6 Å of amorphous SiO₂ between them on each side. The alloy is ordered, and its outermost plane on each face is all Si. The channel's two faces have 24 Si–O and 4 Si–H bonds, and 2 Si–Si between their own atoms. The film has just enough oxygen to close every shell. The learned potentials NEP89 and PET-MAD melted the film and cooled it over about 160 ps, with restraints that kept the faces' chosen bonds, the layers and a small dipole, and kept it from crystallising. It was chosen from several such quenches for a clean gap and a weak field in the channel, in r²SCAN, as HfO₂/SiO₂ on Si(001), whose elements were then changed. r²SCAN made and undid 12 defects in it, to let it settle, and relaxed its atoms and its period. A real interface has many local structures, and this is only one model.", "method": "Plane-wave PAW DFT in our DFT code, with waves that fade out about a cutoff of 510 eV and end at 561, the one k-point (¼, ¼, ¼) and 0.01 eV of Gaussian smearing. A model of springs sketched routes for this step, with its possible partners and the sides from which they meet. PET-MAD and another learned potential followed those, and proposed 3 routes. The meta-GGA r²SCAN took a single point at each one's top, and relaxed the ends of each, with all atoms free in a fixed lattice. It ran a climbing-image nudged elastic band of five inner images on 1 of them. The screened hybrid HSE06 then relaxed that route's ends and band again. The values in the double range-separated hybrid HISS are single points on HSE06's structures. The values in the GGA RPBE are single points on r²SCAN's structures. The periodic images of each stage's fitted dipole are removed by this study's own model of layered dielectrics. Every functional's start, top and end were solved with a search for lower electronic states. This is one step at one site of one model, and another mechanism can be lower. The energies have no vibrations, tunnelling or temperature.", "known_errors": "Against 10 measured activation energies of H₂'s reaction with dangling bonds and of the H's loss, with zero-point terms, HSE06 was 0.35 eV off on average (16% of their size). That missed our marks, but beat predicting no change between like cases. The others' mean misses were: HISS 0.36 eV (17%), r²SCAN 0.39 eV (18%). At the Si and Ge of a channel, its barriers counted from H₂ in the gas were on average 0.33 eV too low (21%), and its energies to free an H atom 0.48 eV too high (18%). Some of the measured barriers count from H₂ dissolved in the oxide, which could move that first error by 0.1 eV (6%) either way. Those are all in Si, SiGe, SiC or SiO₂, and no other material's, passivant's or step's energy was checked. In 162 cases drawn at random, a wider search from another seed found a top over 0.1 eV lower in r²SCAN for 11, by up to 1.05 eV (65% of its barrier). In 124 cases, VASP's r²SCAN barrier on the same structures differed by 0.01 eV on average (0.9%).", "notes": ["In r²SCAN the end lies under 0.03 eV below the top, and so is hardly a minimum."], "conventions": "The reaction energy is the end's less the start's. Each is this route's own local minimum, with the reactants or the products side by side, and their lowest form can lie well under it. Atoms keep their numbers in the clean stack, but for added ones and the site's own H, which follow those, and z runs across the layers. Each near atom is given in one periodic image, so a bond may cross the cell's edge. An IAO charge is an atom's charge in our DFT code's intrinsic atomic orbitals.", "bonds_in_HSE06": {"broken": ["Si88–Si91"], "formed": ["Si88–H290"]}, "barrier_eV": {"HSE06": 2.21, "HISS": 2.43, "r²SCAN": 2.13, "RPBE": 2.0}, "reverse_barrier_eV": {"HSE06": 0.04, "HISS": 0.07, "r²SCAN": 0.02, "RPBE": 0.01}, "reaction_energy_eV": {"HSE06": 2.17, "HISS": 2.36, "r²SCAN": 2.12, "RPBE": 1.99}, "agreement_of_the_functionals": {"spread_of_the_barrier": "0.43 eV, or 19% of HSE06's barrier", "all_give_the_reaction_energy_one_sign": true}, "paths": {"HSE06": {"distance_along_it_angstrom": [0.0, 0.36, 0.73, 1.13, 1.58, 1.96, 2.35], "uncorrected_energy_eV": [0.0, 0.05, 0.23, 0.76, 1.86, 2.21, 2.17], "lengths_angstrom": {"Si88–Si91": [2.32, 2.31, 2.29, 2.31, 2.56, 2.82, 3.02], "Si88–H290": [3.15, 3.03, 2.78, 2.39, 2.02, 1.77, 1.6]}}, "r²SCAN": {"distance_along_it_angstrom": [0.0, 0.39, 0.79, 1.17, 1.58, 1.96, 2.29], "uncorrected_energy_eV": [0.0, 0.06, 0.29, 0.86, 1.83, 2.14, 2.12], "lengths_angstrom": {"Si88–Si91": [2.32, 2.31, 2.29, 2.33, 2.58, 2.85, 3.01], "Si88–H290": [3.15, 3.02, 2.72, 2.35, 2.04, 1.77, 1.63]}}}, "hydrogen's_vibrations_in_r²SCAN": {"moving_atoms_with_all_others_held": ["H290"], "harmonic_modes_per_cm": {"start": [682, 798, 2196], "top": [447, 744, 1779], "end": [620, 924, 1655]}, "note": "The top's unstable mode needs atoms that are held here, so it isn't among these, and the top's zero-point term keeps a mode too many.", "zero_point_energy_to_add_eV": {"barrier": {"H": -0.044, "D": -0.031}, "reverse_barrier": {"H": -0.014, "D": -0.01}, "reaction_energy": {"H": -0.03, "D": -0.021}}}, "rates": {"about": "Estimates as (kT/h) exp(−barrier/kT), with any zero-point term above, and with no entropy or tunnelling. They are for atoms that already lie as at that end, so the supply of a reactant isn't in them. A barrier under 0.15 eV has none, nor has a path with no top between its ends, or an end that is held or that lies over a dip. The isotope ratio is from the harmonic partition functions of the modes above. An error of 0.1 eV is a factor of 18 at 125 °C, and of 6 at 400 °C.", "forward at 125 °C": {"log10_per_second": {"HSE06": -14.5, "HISS": -17.3, "r²SCAN": -13.5, "RPBE": -11.8}, "spread_in_decades": 5.5, "rate_over_that_with_D_for_every_moving_H": 1.3}, "forward at 400 °C": {"log10_per_second": {"HSE06": -3.1, "HISS": -4.7, "r²SCAN": -2.5, "RPBE": -1.5}, "spread_in_decades": 3.2, "rate_over_that_with_D_for_every_moving_H": 1.2}}, "electrons_in_HSE06": {"gap of Si₀.₇₅Ge₀.₂₅, eV": 0.91, "start": {"iao_charges": {"H290": -0.1, "Si91": 0.69, "Si88": -0.14}}, "top": {"iao_charges": {"H290": -0.07, "Si91": 0.52, "Si88": -0.02}, "localised orbitals over the valence edge of Si₀.₇₅Ge₀.₂₅": [{"eV": -0.08, "spin": "both", "filling": 1.0, "largest_shares": {"Si91": 0.19, "Si88": 0.08, "H290": 0.06, "Ge81": 0.06}}]}, "end": {"iao_charges": {"H290": -0.1, "Si91": 0.52, "Si88": 0.05}, "localised orbitals over the valence edge of Si₀.₇₅Ge₀.₂₅": [{"eV": -0.15, "spin": "both", "filling": 1.0, "largest_shares": {"Si91": 0.27, "Ge81": 0.12, "H290": 0.07, "Si88": 0.05}}]}}, "ends_in_HSE06": {"start": [{"atom": "H290", "bonds_angstrom": {"Si91": 1.477}}, {"atom": "Si91", "bonds_angstrom": {"H290": 1.477, "O97": 1.66, "Si88": 2.321, "Ge81": 2.339}, "bond_angles_degrees": [107.0, 107.6, 107.9, 110.0, 111.2, 113.1]}, {"atom": "Si88", "bonds_angstrom": {"Si91": 2.321, "Si75": 2.356, "Si96": 2.364, "Ge80": 2.405}, "bond_angles_degrees": [100.1, 104.3, 106.6, 108.5, 113.7, 121.2]}], "end": [{"atom": "H290", "bonds_angstrom": {"Si88": 1.599, "Si91": 1.646}, "bond_angles_degrees": [137.1]}, {"atom": "Si91", "bonds_angstrom": {"H290": 1.646, "O97": 1.672, "Ge81": 2.395}, "bond_angles_degrees": [102.4, 102.9, 103.3]}, {"atom": "Si88", "bonds_angstrom": {"H290": 1.599, "Si75": 2.337, "Si96": 2.364, "Ge80": 2.398}, "bond_angles_degrees": [90.0, 102.4, 105.7, 111.7, 121.5, 125.0]}]}, "near_atoms_in_HSE06_angstrom": {"start": {"H290": [0.93, -0.7, 0.87], "Si91": [0.18, -1.31, -0.24], "Si88": [-0.99, 0.34, -1.39], "O97": [-0.93, -2.41, 0.31], "Si96": [-2.48, 1.32, 0.17], "O107": [-1.83, 1.55, 1.66], "O129": [-0.69, -0.6, 2.71], "Si175": [-0.94, 0.99, 2.9], "Si75": [0.36, 1.67, -2.79], "Ge81": [1.72, -2.44, -1.58], "O205": [0.49, 1.74, 2.9], "O103": [2.63, 2.14, 1.35], "O99": [-3.67, 0.23, 0.42], "Ge80": [-2.4, -1.04, -2.77], "Si217": [-0.23, -2.02, 3.35], "O272": [1.22, -2.53, 2.77], "Si94": [-2.03, -3.55, -0.15], "O101": [3.21, -3.22, 1.11], "Ge73": [0.32, -3.86, -2.92], "Si90": [2.79, -4.01, -0.24], "Ge87": [-3.7, 3.01, -1.12], "Si119": [2.74, -3.13, 2.66], "Si72": [-1.04, 3.03, -4.11]}, "top, those over 0.1 Å from the start": {"H290": [0.0, 0.0, 0.0], "Si91": [0.42, -1.48, 0.18]}, "end, those over 0.1 Å from the start": {"H290": [-0.07, -0.04, -0.32], "Si91": [0.46, -1.49, 0.26], "Si88": [-1.05, 0.46, -1.48]}}, "other_routes_in_r²SCAN": ["Its end relaxed to the start's bonds, or most of the way."], "run_times": ["r²SCAN relaxation in our DFT code (289 atoms): 197 s on 16 vCPUs (AMD EPYC).", "r²SCAN single point with a search for lower states in our DFT code (289 atoms): 242 s on 32 vCPUs (AMD EPYC).", "sketches of the reaction's routes from a model of springs: 3 s on 2 vCPUs (AMD EPYC).", "searches for saddles and their ends with a learned potential, and not DFT (289 atoms): 7 s on one shared H100.", "r²SCAN single point in our DFT code, 3 runs (289 atoms): 119 to 256 s each on 16 vCPUs (AMD EPYC, AMD EPYC 9755, Intel Xeon).", "r²SCAN relaxation of a reaction's end in our DFT code, 5 runs (289 atoms): 145 to 494 s each on 16 vCPUs (AMD EPYC, Intel Xeon).", "search of the reaction's routes with the learned potential PET-MAD (289 atoms): 659 s on 16 vCPUs (AMD EPYC).", "r²SCAN elastic band in our DFT code (289 atoms): 49 s on one H100.", "r²SCAN single point with a search for lower states in our DFT code, 3 runs (289 atoms): 25 to 41 s each on one H100.", "HSE06 relaxation in our DFT code (289 atoms): 642 s on 32 vCPUs (AMD EPYC).", "HSE06 single point with a search for lower states in our DFT code (289 atoms): 87 s on one H200.", "HSE06 relaxation of a reaction's end in our DFT code, 2 runs (289 atoms): 591 to 595 s each on 32 vCPUs (AMD EPYC, Intel Xeon).", "HSE06 elastic band in our DFT code (289 atoms): 4,084 s on 60 vCPUs (AMD EPYC).", "HSE06 single point with a search for lower states in our DFT code, 3 runs (289 atoms): 81 to 84 s each on one H100.", "HISS single point with a search for lower states in our DFT code, 4 runs (289 atoms): 99 to 138 s each on one H100.", "RPBE single point with a search for lower states in our DFT code, 3 runs (289 atoms): 14 to 29 s each on one H100.", "RPBE single point with a search for lower states in our DFT code (289 atoms): 91 s on 32 vCPUs (AMD EPYC).", "r²SCAN displacements of hydrogen in our DFT code, 3 runs (289 atoms): 328 to 634 s each on 16 vCPUs (AMD EPYC, Intel Xeon)."]}